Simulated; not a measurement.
{"formula": "La3Ni8Rh", "space_group": "R-3m", "property": "magnetocrystalline anisotropy and orbital moments", "method": {"name": "r²SCAN with spin–orbit coupling, in the projected form, by second variation, summed by tetrahedra, without the spins' canting", "program": "dft", "known_error": "On 20 ferromagnetic metals in our tests, given their measured structures and orders, it had the measured easy direction for 16 and the anisotropy constant within a factor of two for 10, but another order can reverse its sign. r²SCAN has no unique form for spins that can tilt. On 60 random magnets with small cells, in the DFT code but with smearing, older PAW data and coarser k-meshes, the spin–orbit part in its multicollinear form, which we trust less, differed from the projected form's by a median of 21%, and had the other sign for 6."}, "notes": ["The anisotropy is for 0 K, and includes the dipolar energy. We haven't tested the orbital moments against measurements.", "An element's sites are numbered as they come in the structure."], "caution": "The crystal's structure or ground state is in some doubt; see the notes after the results.", "structure": {"cell": {"a": 5.022, "c": 25.409}, "sites": [["La", "3a", 0, 0, 0], ["La", "6c", 0, 0, 0.1374], ["Ni", "6c", 0, 0, 0.333], ["Ni", "18h", 0.1659, 0.8341, 0.256], ["Rh", "3b", 0, 0, 0.5]], "relaxed_in": "r²SCAN", "starting_structure": "a calculated one from the Open Quantum Materials Database"}, "values": {"anisotropy_constant_MJ_per_m3": 0.12, "anisotropy_energy_meV_per_magnetic_atom": 0.017, "easy_axis": "c", "direction_is_clear_of_the_k_point_error": true, "spin_magnetisation_T": 0.11, "orbital_moments_μB": {"spins along c": {"La1": -0.006, "La2": -0.003, "Ni1": 0.018, "Ni2": 0.02, "Rh": 0.004}, "spins along a": {"La1": -0.005, "La2": -0.004, "Ni1": 0.026, "Ni2": 0.021, "Rh": 0.001}}}, "ground_state": {"method": "r²SCAN", "program": "dft", "energy_above_hull_meV_per_atom": 16, "magnetic_order": "ferromagnetic", "kind_of_order_is_decided_in_this_method": false}, "notes_on_the_results": {"notes": ["Spin–orbit coupling is added to the collinear state by second variation. In r²SCAN the spin moments within atomic spheres are La1 −0.07, La2 −0.06, Ni1 0.36, Ni2 0.29, Rh 0.04 μB.", "The easy axis is c. Spins at right angles to it, along a, cost 0.0167 meV per magnetic atom more, so K = 0.116 MJ/m³, to within about 0.021 from the k-points and how they are summed.", "In meV per magnetic atom, the energy along a less that along c is made of +0.0108 from spin–orbit coupling in second variation with smearing, +0.0059 from removing the smearing and +0.0000 from the dipolar fields between the atoms (without a sample's shape). Half the change in each element's spin–orbit energy is La +0.0002, Ni +0.0046, Rh +0.0061. That splits what two elements cause together equally between them, and would add up to the first part if second order were exact. The shares leave out what removing the smearing adds, so they are at best a rough guide to which element causes the anisotropy.", "Orbital moments are means over a site's atoms, projected on orthogonalised (Löwdin) atomic orbitals, in second variation, and positive where parallel to the atom's spin.", "The anisotropy field 2|K|/M would be 2.68 T and the hardness 3.51, but no field, magnetic hardness or energy product is given as a value where μ₀M is under 0.2 T.", "The dipolar part is summed over the spin density of the run without spin–orbit coupling. It leaves out each atom's field on itself, taking an atom to be all the points that lie nearest to it.", "In its projected form, r²SCAN sees the spin density only along the direction that is being tested, so a tilt of the spins away from that direction has no exchange field. Symmetry lets the spins cant when they lie along some of these directions. The projected form leaves out the energy of that canting, which can exceed the whole anisotropy, and reverse its sign.", "The finest k-mesh has 2,048 points. The directions' energies are summed on it by tetrahedra, which have no smearing but converge more slowly with the k-mesh. The density, the spin and orbital moments and the elements' shares have a Gaussian smearing of 0.1 eV. The PAW data and the cutoff, of 528 eV, are the defaults of the DFT code.", "The remaining notes are on the crystal's structure and ground state.", "The magnetic order is undecided, since the lowest states are too close to rank with confidence. DFT often gives a metal weak moments that the real one lacks, so this one's may not be real."]}, "run_times": {"this_property": ["r²SCAN single point (12 atoms, 256 k-points, spin-polarised): 1.8 min on 4 vCPUs (Intel Xeon).", "NumPy and SciPy, dipolar sum over the spin density: 17 s on 4 vCPUs (Intel Xeon).", "r²SCAN single point with force-theorem magnetic anisotropy, continued from the converged state (12 atoms, 256 k-points, 2,048-point k-mesh for the non-self-consistent bands, spin-polarised): 20 min on 4 vCPUs (Intel Xeon).", "Together these used 89 vCPU-minutes."]}}